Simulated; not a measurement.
{"formula": "Zr3GeO8", "space_group": "I-42m", "property": "point defect", "of": {"defect": "Sb on Ge's site"}, "method": {"name": "HSE06 supercell at one k-point, with the atoms relaxed from where r²SCAN left them after a search in PBEsol, and corrected for its size, with r²SCAN's changes of energy in a larger supercell of 144 atoms", "program": "VASP 6.6.1, with our DFT code for the band gap and the permittivities, and pydefect 0.10.1 for the correction", "known_error": "Twenty donors' levels were 0.13 eV from measured ones on average, but the eight deeper than 0.1 eV were 0.3 off and the worst 1.2; those tests had no larger supercell and no relaxation in the hybrid."}, "notes": ["Charges from +1 to −1 were calculated, in a supercell of 60 atoms whose images lie 9.5 Å apart. There, at one mean-value k-point, away from Γ, VASP relaxed eight defect structures with PBEsol, and then, with r²SCAN, the best at each charge that the defect held. A relaxation stops, often at its first step in the second functional, once it is predicted to gain under 4 meV more in the first or 8 meV in the second, and that gain is counted. One that runs out of steps may have up to 50 meV left. The size correction (after Kumagai and Oba) uses a static permittivity of 16 to 27 by axis.", "Only the nearest neighbours are listed, so longer bonds may be left out.", "The remaining notes are on the crystal's structure and ground state.", "The gap in r²SCAN is typically 20 to 30% too narrow, by our tests."], "caution": "Some of these results are doubtful; see the notes after them.", "values": {"host_band_gap_eV": 5.72, "stable_charges": [1, -1], "transition_levels": [{"charges": "+1/-1", "above_valence_band_eV": 3.99, "below_conduction_band_eV": 1.73}]}, "structure": {"cell": {"a": 5.015, "c": 10.493}, "sites": [["Zr", "2a", 0, 0, 0], ["Zr", "4d", 0, 0.5, 0.25], ["Ge", "2b", 0, 0, 0.5], ["O", "8i", 0.1961, 0.1961, 0.1598], ["O", "8i", 0.2132, 0.2132, 0.4113]], "relaxed_in": "r²SCAN", "starting_structure": "a measured one from the Crystallography Open Database"}, "ground_state": {"method": "r²SCAN", "program": "our DFT code", "energy_above_hull_meV_per_atom": 2, "magnetic_order": "none"}, "notes_on_the_results": {"notes": ["VASP then relaxed the perfect cell and three of the defect's structures in HSE06, on the same lattice. The perfect cell's atoms hardly moved. The valence-band top is the perfect cell's highest level, moved by r²SCAN's step from its k-point to the true top, and the gap of 5.7 eV is HSE06's by our DFT code.", "With r²SCAN, VASP also relaxed the states that are stable or nearly so in a larger supercell, of 144 atoms whose images lie 11.9 Å apart, and corrected them likewise. That changed their energies by +0.02 eV at +1, −0.03 eV at 0 and −0.11 eV at −1. HSE06 wasn't run in that cell, and its energies at those charges are given the same changes.", "As the Fermi level rises through the gap, the defect's charge goes from +1 to −1. (+1/−1) lies 3.99 eV above the valence-band top and 1.73 eV below the conduction-band bottom. It takes more than one electron at once (negative U), and there the charge 0 lies 0.23 eV higher.", "Counting from the valence-band top, the study from r²SCAN's energies, in the same gap, has (+1/−1) at 3.97 eV.", "At a charge of +1, it has 4 O at 1.88 Å, where Ge had 4 O at 1.77 Å. At a charge of −1, it has 4 O at 2.11 Å, where Ge had 4 O at 1.77 Å.", "The defect's own relaxation in HSE06 gained 0.01 eV at +1, 0.00 eV at 0 and 0.01 eV at −1.", "The following capture's numbers are only for information, and aren't settled, since one of its two states isn't counted as stable. At a charge of −1 the defect can capture a hole from the valence-band top, which frees 3.76 eV. The atoms then move, by 1.7 amu^½ Å in mass-weighted distance, and give 1.11 eV to phonons, so the emission peaks at 2.65 eV. Of that relaxation, 0.36 eV is the correction for the cell's size, mostly for the ions' polarisation beyond it. The motion and its forces are only those within the cell. By the forces that set off that motion, the phonons' mean energy is 69 meV, and so the Huang–Rhys factor is 16. That makes the band 0.65 eV wide at half its height in the cold, and 0.70 eV at 300 K. The two states' parabolas cross 1.6 eV up, which is the classical barrier to capture without light. Any error in HSE06's gap passes into these energies. This capture is at the level (0/−1), 3.76 eV above the valence-band top and 1.96 eV below the conduction-band bottom. That isn't among the levels above, since the state at a charge of 0 misses being stable by 0.23 eV where it comes nearest. In that state, with one unpaired electron and 85% of the atoms' spin on one Sb and four O, it has 4 O at 1.99 Å, where Ge had 4 O at 1.77 Å.", "HSE06 often makes so wide a gap too narrow, by a few tenths of an eV or, in the widest, by over 2 eV, so levels may lie further from one edge or both than is given, and one just inside the true gap may be missed."]}, "run_times": {"this_property": ["Our DFT code, r²SCAN single point (12 atoms, 75 k-points): 4 s on 4 vCPUs (AMD EPYC 9R45).", "Our DFT code, HSE06 single point with band energies (12 atoms, 75 k-points, bands at 6 k-points): 53 s on 16 vCPUs (AMD EPYC).", "Our DFT code, r²SCAN single point with band energies (12 atoms, 147 k-points, bands at 4 k-points): 10 s on 4 vCPUs (Intel Xeon 6975P-C).", "Our DFT code, r²SCAN DFPT Γ-point phonons, permittivity and Born charges with their ground state (12 atoms, 75 k-points, 75-point k-mesh for the density and further k-points of its own for the field's response): 77 s on 4 vCPUs (Intel Xeon Platinum 8488C).", "pydefect, finite-size charge corrections, 12 runs: 2 s each on 4 vCPUs, summing to 24 s.", "Its runs, timed or not, include those on the perfect crystal, and the semilocal search for the defect's structures."]}}